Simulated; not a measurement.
{"formula": "C8H12N2O4", "space_group": "P-1", "property": "band gap", "method": {"name": "HSE06, without phonons or spin–orbit coupling, but for the values that name the coupling", "program": "dft", "known_error": "In our tests on crystals of molecules or rare-gas atoms, HSE06's gap was 2 to 4.6 eV narrower than our G₀W₀'s and 3.8 narrower than one measured band gap, though 0.3 above one edge of absorption."}, "notes": ["Coordinates of k are in the reciprocal axes of the conventional cell."], "values": {"band_gap_eV": 4.68, "gap_type": "indirect, but nearly direct", "valence_top_at": "zone-boundary point k = (0, 0, 0.5)", "conduction_bottom_at": "zone-boundary point k = (0, 0.5, 0)", "least_direct_gap_eV": 4.7, "least_direct_gap_at": "zone-boundary point k = (0, 0, 0.5)", "band_gap_with_spin_orbit_eV": 4.68}, "structure": {"cell": {"a": 5.349, "b": 7.888, "c": 11.682, "alpha": 68.74, "beta": 87.71, "gamma": 90.5}, "sites": [["C", "2i", -0.008, 0.0478, 0.3783], ["C", "2i", 0.0148, 0.1653, 0.0073], ["C", "2i", 0.1572, 0.4064, 0.6516], ["C", "2i", 0.1878, 0.8956, 0.5552], ["C", "2i", 0.2007, 0.1043, 0.9465], ["C", "2i", 0.2998, 0.4593, 0.1933], ["C", "2i", 0.3453, 0.3122, 0.5991], ["C", "2i", 0.495, 0.6317, 0.851], ["H", "2i", -0.0134, 0.087, 0.2794], ["H", "2i", -0.0034, 0.3133, 0.6904], ["H", "2i", 0.0256, 0.2991, 0.0128], ["H", "2i", 0.0892, 0.5258, 0.5797], ["H", "2i", 0.1192, 0.4304, 0.1634], ["H", "2i", 0.2316, 0.4426, 0.7254], ["H", "2i", 0.2917, 0.4073, 0.2939], ["H", "2i", 0.3421, 0.8113, 0.5982], ["H", "2i", 0.363, 0.1892, 0.9024], ["H", "2i", 0.336, 0.6053, 0.1602], ["H", "2i", 0.4074, 0.8571, 0.869], ["H", "2i", 0.3863, 0.8553, 0.3607], ["O", "2i", 0.2934, 0.5586, 0.8962], ["O", "2i", 0.3536, 0.3236, 0.492], ["O", "2i", 0.4505, 0.1958, 0.1669], ["O", "2i", 0.4974, 0.2079, 0.6814], ["N", "2i", 0.1857, 0.9397, 0.9392], ["N", "2i", 0.1788, 0.9434, 0.4337]], "relaxed_in": "r²SCAN+rVV10", "starting_structure": "a measured one from the Crystallography Open Database"}, "ground_state": {"method": "r²SCAN+rVV10", "program": "dft", "energy_above_hull_meV_per_atom": 180, "band_gap_eV": 3.34, "magnetic_order": "none"}, "notes_on_the_results": {"notes": ["Spin–orbit coupling doesn't change the gap in r²SCAN on this structure, and so is taken not to change HSE06's.", "The remaining notes are on the crystal's structure and ground state.", "Its volume ends 9% smaller than in the measured structure from which it began. The calculation leaves out thermal and zero-point expansion."]}, "run_times": {"this_property": ["HSE06 single point with band energies (52 atoms, 18 k-points, bands at 6 k-points): 18 s on 16 vCPUs (AMD EPYC).", "r²SCAN single point, 2 runs (52 atoms): 7 s (24 k-points) and 22 s (96 k-points) on 16 vCPUs (AMD EPYC).", "r²SCAN single point with band energies, 2 runs (52 atoms, 24 k-points): 18 s (bands at 45 k-points) and 21 s (bands at 111 k-points) on 16 vCPUs (AMD EPYC).", "r²SCAN+SOC single point with band energies (52 atoms, 24 k-points, with a search for the band edges over many further k-points): 19 s on 16 vCPUs (AMD EPYC).", "Together these used 28 vCPU-minutes.", "Of these, the runs added for a study of the band edges with spin–orbit coupling (methods run: r²SCAN, r²SCAN+SOC) used 23 vCPU-minutes.", "A calculation may also rest on runs that weren't added for it."]}}